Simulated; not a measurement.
{"formula": "LaPS4", "space_group": "I4_1/acd", "property": "refractive index and optical absorption", "method": {"name": "r²SCAN+rVV10 by independent particles, moved to HSE06's gap, without excitons, local fields, phonons or spin–orbit coupling", "program": "dft", "known_error": "In our tests on 54 crystals with direct gaps over 1.2 eV, it missed the refractive index measured below the gap by 3% on average, while Abbe numbers were about a quarter too high, and absorption near the edge was often only half the measured."}, "notes": ["r²SCAN+rVV10 misplaces the f levels of La, so the transitions from or to them are unreliable.", "The onsets share the error of HSE06's gap. In our tests on 150 semiconductors to which it gave 1 to 4 eV, HSE06 missed the measured gap by 0.3 eV on average, and was up to about 1 eV too narrow in ionic ones.", "Coordinates of k are in the reciprocal axes of the conventional cell.", "The remaining notes are on the crystal's structure and ground state.", "The gap in r²SCAN+rVV10 is typically 20 to 30% too narrow, by our tests."], "caution": "The crystal's structure or ground state is in some doubt; see the notes after the results.", "structure": {"origin_choice": 2, "cell": {"a": 11.003, "c": 19.516}, "sites": [["La", "8a", 0, 0.25, 0.375], ["La", "8b", 0, 0.25, 0.125], ["P", "16e", 0.0363, 0, 0.25], ["S", "32g", 0.0703, 0.0017, 0.8356], ["S", "32g", 0.095, 0.112, 0.0018]], "relaxed_in": "r²SCAN+rVV10", "starting_structure": "a calculated one from the Materials Project"}, "values": {"refractive_index_at_long_wavelengths": 2.32, "electronic_permittivity": 5.37, "refractive_index_at_589_nm": 2.42, "refractive_index_at_589_nm_by_polarisation": {"across c": 2.41, "along c": 2.45}, "birefringence_at_long_wavelengths": 0.034, "birefringence_at_589_nm": 0.041, "abbe_number": 18, "onset_of_direct_absorption_at_1_per_μm_eV": 3.58, "onset_above_band_gap_eV": 0.05, "onset_of_direct_absorption_at_10_per_μm_eV": 4.33, "direct_absorption_at_589_nm_per_μm": 0, "efficiency_of_an_ideal_solar_cell_0.5_μm_thick_by_direct_absorption_percent": 0.9}, "ground_state": {"method": "r²SCAN+rVV10", "program": "dft", "energy_above_hull_meV_per_atom": 0, "magnetic_order": "none"}, "notes_on_the_results": {"notes": ["Every transition is moved up by 0.69 eV, which makes the least direct gap 3.56 eV, as in HSE06. The band gap in HSE06 is 3.54 eV, and without phonons nothing is absorbed between the two.", "The transition across r²SCAN+rVV10's least direct gap, at a point near k = (0.22, 0, 1), is weak: its Kane energy 2|p|²/m is 0.01 eV, as a mean over polarisations (0.02 across c and 0.00 along c). The first transition at that point whose mean Kane energy is 1 eV or more lies 1.13 eV higher.", "Some polarisation reaches 1 per μm at 3.57 eV, and at 3.65 eV all of them do, a spread of 0.08 eV. By axis, it is first reached at 3.65 eV across c and 3.57 eV along c.", "Up to 11 eV, the mean ε₂, smoothed, has peaks of 7.8 at 5.8 eV and 8.5 at 7.9 eV.", "The remaining notes are on the crystal's structure and ground state.", "Learned potentials relaxed some other structures of this formula and put them higher, and DFT didn't calculate them, so one may still be lower."]}, "run_times": {"this_property": ["HSE06 single point with band energies (48 atoms, 9 k-points, bands at 6 k-points): 70 s on 32 vCPUs (AMD EPYC).", "r²SCAN+rVV10 single point with independent-particle optics, 2 runs (48 atoms, 16 k-points): 57 s (1 k-point for the optics, 190 empty bands) and 12 min (310 empty bands) on 16 vCPUs (AMD EPYC).", "Together these used 4.1 vCPU-hours."]}}